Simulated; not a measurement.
{"formula": "Fe3Co2Ir", "space_group": "Cmmm", "property": "Mössbauer parameters", "of": {"nucleus": "193Ir"}, "method": {"name": "r²SCAN", "program": "dft", "known_error": "These runs use the DFT code's usual PAW data, as the ground state did."}, "notes": ["The hyperfine field rests on the calculated magnetic order, leaves out its orbital and dipolar parts, which can be as large, and isn't given as a value. It has hardly been tested at this nucleus, and may be several times off.", "Spin–orbit coupling is left out, which can move the gradients at and beside Ir. In our tests it moved some heavy elements' by next to nothing, and Bi's in Bi₂Se₃ by over half.", "The gradients are those of the magnetic state, whose order, uneven filling of the orbitals or slight distortion can give a site a gradient or an asymmetry that the structure's symmetry forbids.", "The remaining notes are on the crystal's structure and ground state.", "r²SCAN puts the magnetic metals Cr, Fe and Co too low in energy beside many of their compounds, so one that has been made can seem unstable, most of all where that element is among its competing phases.", "The magnetic orders were compared without spin–orbit coupling, which is strong on Ir, and can change which is lowest.", "r²SCAN can give a metal moments that are too large, or that the real one lacks, and can choose the wrong order."], "caution": "Some of these results are doubtful; see the notes after them.", "values": {"sites": {"Ir": {"isomer_shift_mm_per_s": 0.51, "quadrupole_splitting_mm_per_s": 0.1, "contact_hyperfine_field_T": null}}}, "structure": {"cell": {"a": 4.103, "b": 12.302, "c": 5.819}, "sites": [["Fe", "4k", 0, 0, 0.2421], ["Fe", "8n", 0, 0.3367, 0.2369], ["Co", "2b", 0.5, 0, 0], ["Co", "2c", 0.5, 0, 0.5], ["Co", "4i", 0, 0.1665, 0], ["Ir", "4j", 0, 0.1667, 0.5]], "relaxed_in": "r²SCAN", "starting_structure": "a calculated one from the Alexandria database"}, "ground_state": {"method": "r²SCAN", "program": "dft", "energy_above_hull_meV_per_atom": 16, "magnetic_order": "ferromagnetic"}, "notes_on_the_results": {"notes": ["The parameters are for atoms at rest. Velocities are for the γ ray of 73 keV. The splitting has the sign of eQVzz, for the ground level's tabulated quadrupole moment Q of +751 mb (Stone, IAEA, INDC(NDS)-0833, 2021).", "At Ir, a coarser mesh of k-points changes the quadrupole splitting by 0.04 mm/s.", "So its gradient, in 10²¹ V/m², isn't given as a value: Vzz = +0.58 along c and η = 0.71.", "At Ir the calculation gives a contact hyperfine field of −140.7 T, counted as positive along the crystal's net spin moment.", "By Löwdin's projections in the DFT code, Ir's d orbitals hold 8.17 electrons, and dxy + dx²−y² − (dxz + dyz)/2 − dz² is 0.00, with z along the axis of Vzz. These counts move charge from anions to cations, so they compare only between sites with like neighbours, and to about 0.03 electron. A positive imbalance makes Vzz more positive, but uneven p orbitals, which aren't counted, often outweigh it.", "The isomer shift is against Ir metal, from the density at the nucleus by a straight line that is fitted to the measured shifts of 7 sites. So few sites make the known error itself unsure, and five of them are complex ions, which we calculated in salts of our own choice."]}, "run_times": {"this_property": ["r²SCAN single point with electric field gradients (12 atoms, 1,280 k-points, spin-polarised): 2.0 min on 16 vCPUs (Intel Xeon).", "r²SCAN single point with electric field gradients on a coarser k-mesh as a check (12 atoms, 576 k-points, spin-polarised): 3.6 min on 4 vCPUs (Intel Xeon).", "r²SCAN single point (12 atoms, 576 k-points, spin-polarised): 1.9 min on 16 vCPUs (Intel Xeon).", "Together these used 78 vCPU-minutes."]}}